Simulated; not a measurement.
{"title": "The binding of Cl–S pairs in Mo", "host": {"structure": "body-centred cubic", "space_group": "Im-3m (229)", "sites_in_the_supercell": 108, "its_shortest_side_Å": 13.4}, "method": "Plane-wave PAW DFT in VASP 6.6.1, at 0 K and with no zero-point energy, in one periodic supercell of the ideal crystal. The learned potential PET-MAD proposed starts, and r²SCAN relaxed them. PBEsol and RPBE are single points on those structures, scaled to each one's own volume, and might themselves prefer others. All three share r²SCAN's corrections for a denser k-mesh and for elastic images. Relaxations were at a fixed lattice, at 420 eV on a 2×2×2 Γ-centred mesh. The pairs' began shaken, and any symmetry that they nearly ended with was then made exact. The guests' values are from final single points at 500 eV, on a 3×3×3 Γ-centred mesh, with Gaussian smearing of 0.2 eV extrapolated to none. The denser mesh is 5×5×5 Γ-centred, with r²SCAN's density held, so VASP warns of its stress and forces, which aren't used. The potential relaxed 65 placings of the pair, and r²SCAN 5 of those: the nearest few, and the potential's lowest. So a lower form, or a bound one further apart, can have been missed. Of the forms that the potential's lowest led to, 1 lay over 0.12 eV above r²SCAN's lowest at the relaxations' settings, and went no further. Sites are compared without the correction for images, with a replaced atom going to the bulk. No run with a guest had spin.", "definitions": "A binding energy is the total energy of the two lone guests' cells, less that of the pair's cell and the perfect one, so it's positive where they attract. It's corrected for each cell's elastic energy with its periodic images, by point dipoles in an anisotropic continuum, from r²SCAN's stresses and stiffness in all three methods. Each guest is on the site that r²SCAN found lowest for it alone, of those listed as tried, and may shift in a pair. Only the lowest place of each sort is given, and another, such as a second kind of void, can lie within 0.03 eV. The host lacks only the atoms that the guests replace. No further vacancy, antisite or third guest takes part, and nothing precipitates, though any of those may lie far lower. Spins are collinear, with no spin–orbit coupling. A relaxation volume is that by which the free crystal would swell, and a moment is that in the atom's own sphere. A guest's neighbours are the host's atoms up to 0.35 Å beyond its nearest. A lone guest's offset of under 0.1 Å from its site may only be left from a shaken start.", "lab_check": "Pairs of two substitutional guests narrowly missed one of our marks against measurements. For five first-neighbour pairs of In in Cu and Ag, measured by perturbed angular correlation (tabulated by Baumvol et al., Phys. Rev. B 22, 5115), r²SCAN's mean error is 0.032 eV, or 29% of their mean binding, where the mark was 30%. But its mean error in their differences is 78% of the mean difference, where the mark was 70%. The sign is right in those five, and in five of six others of In in Ag (measured by Sternik and Królas). The sixth, In–Mn, attracts in the lab, while r²SCAN finds next to no binding. No other host, and no non-metal guest, was checked.", "known_errors": "The cell's size is probably the largest error. Going from 108 to 256 atoms moved r²SCAN's binding energy of the closest pair by 0.004 eV (2%) for Al–Al in Cu and 0.005 (10%) for Cu–Cu in Al, but by 0.08 (48%) for Ti–O in Al, whose greatest fell by 0.06 (60%). So one of under about 0.1 eV may be the cell's, even where the methods agree. Relaxing at the coarser settings can leave 0.02 eV, which is 20% of a weak binding of 0.1 eV. In five cases, denser meshes moved r²SCAN's by up to 0.024 eV (at most 14% of a case's largest), and the other two methods', with the shared correction, by up to 0.04 (at most 42%). In two, a higher cutoff with harder datasets moved them by up to 0.008 eV (5%). Those tests moved a lone guest's relaxation volume by up to 1.3 Å³ (20%). A harder search with the same potential, from another seed, found no lower pair in 6 of 6 cases. All these tests were in Al or Cu, but for one of the self-consistent mesh in Mo. Halving the smearing moves a binding energy by 0.005 eV on average (5% of a weak one), and by up to 0.025. No second code has repeated these values.", "host's_volume_per_atom_Å³": {"r²SCAN": 15.7, "PBEsol": 15.36, "RPBE": 16.04}, "lone_guests_in_r²SCAN": {"Cl": {"site": "in place of Mo", "other_sites_tried_eV_above_it": {"between the sites": 3.0}, "neighbours_Å": "4 Mo at 2.52, 1 Mo at 2.83", "off_its_site_Å": 0.4, "Bader_charge": -0.79, "relaxation_volume_Å³": 1.0, "principal_elastic_dipoles_eV": [1.4, 1.8, 1.8]}, "S": {"site": "in place of Mo", "other_sites_tried_eV_above_it": {"between the sites": 2.58}, "neighbours_Å": "4 Mo at 2.60, 4 Mo at 2.85", "off_its_site_Å": 0.2, "Bader_charge": -1.04, "relaxation_volume_Å³": -2.4, "principal_elastic_dipoles_eV": [-4.3, -4.1, -4.1]}}, "pairs": [{"distance_Å": 2.84, "binding_energy_eV": {"r²SCAN": 0.96, "PBEsol": 0.683, "RPBE": 0.782}, "of_which_the_corrections_eV": {"for_images": 0.002, "to_the_densest_mesh": -0.089}, "r²SCAN": {"their_sites'_distance_Å": 2.73, "shared_neighbours": 0, "change_in_relaxation_volume_Å³": 2.6, "host's_largest_move_Å": 0.09, "Cl": {"neighbours_Å": "1 Mo at 2.44, 2 Mo at 2.45, 1 Mo at 2.57", "off_its_site_Å": 0.68, "Bader_charge": -0.75}, "S": {"neighbours_Å": "1 Mo at 2.37, 1 Mo at 2.44, 2 Mo at 2.66", "off_its_site_Å": 0.47, "Bader_charge": -1.03}}}, {"distance_Å": 3.09, "binding_energy_eV": {"r²SCAN": 0.694, "PBEsol": 0.525, "RPBE": 0.632}, "of_which_the_corrections_eV": {"for_images": -0.001, "to_the_densest_mesh": -0.09}, "r²SCAN": {"their_sites'_distance_Å": 3.15, "shared_neighbours": 0, "change_in_relaxation_volume_Å³": 3.1, "host's_largest_move_Å": 0.06, "Cl": {"neighbours_Å": "4 Mo at 2.47", "off_its_site_Å": 0.63, "Bader_charge": -0.78}, "S": {"neighbours_Å": "4 Mo at 2.45, 1 Mo at 2.65", "off_its_site_Å": 0.57, "Bader_charge": -1.02}}}, {"distance_Å": 4.49, "binding_energy_eV": {"r²SCAN": -0.022, "PBEsol": -0.012, "RPBE": -0.045}, "of_which_the_corrections_eV": {"for_images": -0.001, "to_the_densest_mesh": -0.069}, "r²SCAN": {"their_sites'_distance_Å": 4.46, "shared_neighbours": 1, "change_in_relaxation_volume_Å³": -0.1, "host's_largest_move_Å": 0.07, "Cl": {"neighbours_Å": "3 Mo at 2.50, 1 Mo at 2.51, 1 Mo at 2.76", "off_its_site_Å": 0.46, "Bader_charge": -0.79}, "S": {"neighbours_Å": "1 Mo at 2.56, 1 Mo at 2.57, 2 Mo at 2.58, 1 Mo at 2.85, 1 Mo at 2.87, 2 Mo at 2.89", "off_its_site_Å": 0.24, "Bader_charge": -1.03}}}], "greatest_binding_energy_of_these_eV": {"r²SCAN": 0.96, "PBEsol": 0.683, "RPBE": 0.782}, "the_methods'_agreement": {"the_closest_form": "attracts in r²SCAN, PBEsol and RPBE", "each_method's_lowest_form": "attracts in r²SCAN, PBEsol and RPBE", "methods_that_prefer_another_form_than_r²SCAN's_by_over_0.02_eV": "none"}, "pairing_constant": {"about": "The number of pairs over the product of the lone guests' numbers, all three counted per host atom, in a dilute solution at equilibrium. It's summed over the listed forms that bind, each by its number of orientations, and has no vibrational or magnetic entropy, so it's good only to an order of magnitude at best. It's less sure where a lone guest rattles on its site, as F does in Cu, whose 24 orientations could as well count as one. The guests may not move fast enough to reach it.", "log10_at_100_°C": {"r²SCAN": 12.8, "PBEsol": 9.0, "RPBE": 10.4}, "log10_at_400_°C": {"r²SCAN": 7.0, "PBEsol": 4.9, "RPBE": 5.7}}, "atoms_near_r²SCAN's_lowest_pair_Å": "Cl 0.00 0.00 0.00; S 1.89 -0.99 1.89; Mo 3.17 -2.51 3.17; Mo -1.61 -0.86 -1.61; Mo 3.15 0.67 3.15; Mo -1.66 -0.89 1.56; Mo 1.56 -0.89 -1.66; Mo -0.02 -2.57 -0.02; Mo 3.11 -2.45 0.03; Mo 0.03 -2.45 3.11; Mo 3.16 0.69 0.00; Mo 0.00 0.69 3.16; Mo 4.76 -0.89 1.56; Mo 1.56 -0.89 4.76; Mo 1.55 -4.10 1.55; Mo 1.55 2.28 1.55; Mo -1.62 2.26 1.56; Mo 1.56 2.26 -1.62; Mo -1.62 2.28 -1.62; Mo -3.22 0.72 -0.02; Mo -0.02 0.72 -3.22", "doubts": ["Each guest replaces an atom of its own. The two weren't tried in place of a single atom, which may be lower.", "Some of these results are doubtful; see the notes after them."], "notes_on_the_results": {"doubts": ["At 4.49 Å, the correction to the densest mesh is over half the size of r²SCAN's binding energy, and a denser one could change it again. The methods share that correction, so their agreement doesn't test it."]}, "run_times": ["a reference's energy against its size, by r²SCAN in VASP (1 atoms): 62 s on 32 vCPUs (AMD EPYC).", "a reference's energy against its size, by PBEsol in VASP (1 atoms): 46 s on 32 vCPUs (AMD EPYC).", "a reference's energy against its size, by RPBE in VASP (1 atoms): 48 s on 32 vCPUs (AMD EPYC).", "a relaxation by r²SCAN at the quick settings, in VASP, 15 runs (108 to 109 atoms): 2,053 to 18,753 s each on 32 vCPUs (AMD EPYC, Intel Xeon).", "the strained host, for its stiffness, by r²SCAN in VASP, 6 runs (1 atoms): 311 to 1,766 s each on 32 vCPUs (AMD EPYC).", "tests of the perfect cell for a distortion and a moment, by r²SCAN in VASP (108 atoms): 12,443 s on 32 vCPUs (AMD EPYC).", "a single point by r²SCAN at the final settings, and on a denser mesh with its density held, in VASP, 10 runs (108 to 109 atoms): 3,344 to 12,392 s each on 32 vCPUs (AMD EPYC, Intel Xeon).", "a search with the learned potential PET-MAD, 9 runs: 49 to 195 s each on 8 vCPUs (AMD EPYC, Intel Xeon).", "a single point by PBEsol at the final settings, in VASP, 6 runs (108 atoms): 833 to 2,895 s each on 32 vCPUs (AMD EPYC, Intel Xeon).", "a single point by RPBE at the final settings, in VASP, 6 runs (108 atoms): 1,012 to 2,245 s each on 32 vCPUs (AMD EPYC, Intel Xeon)."]}